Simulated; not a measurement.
{"formula": "NbMnIr6", "space_group": "P-6m2", "property": "plasma frequency and Fermi velocity", "method": {"name": "r²SCAN", "program": "The DFT code and BoltzTraP2 26.3.1", "known_error": "In our tests on 28 metals, its plasma frequencies missed the measured ones by 13% in the median and were mostly too high, most of all in the magnets Fe and FeSn, at 1.7 and 2.6 times the measured."}, "notes": ["BoltzTraP2 interpolated the bands from 1044 irreducible k-points. The sums over the Fermi surface are at 300 K, without spin–orbit coupling, averaged over magnetic domains. The plasma frequency is Drude's, unscreened. All electrons are taken to have one mean free path λ, which isn't calculated. Correlations that make electrons heavier are left out.", "These are the figures of the magnetic order that is given, and can change much with that order.", "The remaining notes are on the crystal's structure and ground state.", "r²SCAN can give a metal moments that are too large, or that the real one lacks, and can choose the wrong order."], "caution": "The crystal's structure or ground state is in some doubt; see the notes after the results.", "structure": {"cell": {"a": 5.508, "c": 4.398}, "sites": [["Nb", "1a", 0, 0, 0], ["Mn", "1d", "1/3", "2/3", 0.5], ["Ir", "3j", 0.4978, 0.5022, 0], ["Ir", "3k", 0.8297, 0.1703, 0.5]], "relaxed_in": "r²SCAN", "starting_structure": "a calculated one from the Open Quantum Materials Database"}, "values": {"plasma_frequency_eV": 3.86, "rms_fermi_velocity_1e5_m_per_s": 3.93, "resistivity_times_mean_free_path_1e-16_ohm_m2": 14.1, "lowest_plasma_frequency_eV": 3.64, "highest_plasma_frequency_eV": 4.27, "resistivity_times_mean_free_path_along_best_axis_1e-16_ohm_m2": 11.7, "resistivity_times_mean_free_path_along_worst_axis_1e-16_ohm_m2": 15.6}, "ground_state": {"method": "r²SCAN", "program": "dft", "energy_above_hull_meV_per_atom": 47, "magnetic_order": "antiferromagnetic"}, "notes_on_the_results": {"notes": ["The plasma frequency is 3.64 eV in the ab plane and 4.27 along c, with a root mean square of 3.86. On their own k-mesh, these sums have 0.53 states per eV and atom at the Fermi level.", "The resistivity times λ is 15.6 × 10⁻¹⁶ Ω m² in the ab plane and 11.7 along c, with a harmonic mean of 14.1.", "The remaining notes are on the crystal's structure and ground state.", "A non-collinear magnetic order, of which none was calculated, is likely to be lower."]}, "run_times": {"this_property": ["r²SCAN single point with band energies, 9 runs (16 atoms, 378 k-points, spin-polarised): from 24 s (bands at 72 k-points) to 4.5 min (bands at 320 k-points) on 16 vCPUs, summing to 17 min.", "BoltzTraP2, band interpolation and Boltzmann transport, 4 runs (16 atoms, 20 bands): from 7 s (72 irreducible k-points) to 15 s (1,044 irreducible k-points) on 4 vCPUs (AMD EPYC), summing to 37 s.", "Together these used 4.7 vCPU-hours."]}}